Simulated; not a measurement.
{"material": "amorphous SiO₂/largely crystalline HfO₂ with an oxide layer of 75% Sc and 25% P", "family": "dipole layers between amorphous silica and largely crystalline hafnia", "design": {"dopant": "P", "codopant": "Sc", "share": 75}, "added_cations_1e14_per_cm2": {"P": 1.81, "Sc": 5.44}, "method": "Learned potentials made this structure. NEP89 quenched the two films, and PET-MAD relaxed them, and then, with every mass set to 25 u, melted the middle of the stack at 5000 K, held it at 3200 K for 4.5 ps, cooled it to 1400 K in 9 ps and then to 100 K, and relaxed it. r²SCAN at 500 eV (PAW, Γ point, dipole correction) then relaxed it for up to 12 steps, towards 0.12 eV/Å. Atoms tagged 0 stayed where the potentials put them, and those tagged 2 moved as one body. The undoped stacks' and crystalline oxides' values were calculated beforehand in the DFT code, with the same PAW files. A threshold shift is the vacuum step of a blank, which is the same stack with a layer of HfO₂, less this stack's. In trials with P alone, no chain of bonds joined the silica to the hafnia in 3 of 16 cells. The shift of such a cell is that of two separate faces with the oxide between them, and not of a bonded gate stack.", "check_against_measurements": "This method missed its check: for six elements, differences between mean shifts were 0.32 V off, where 0.25 was allowed and predicting no change gives 0.44. That supports a large change's direction, and not its size. The other quantities are unchecked. No measured shift was compared for P. Measured with Sc alone, in other stacks: −0.05 V for a whole film of its oxide, with fixed charge taken out (Adachi et al., ECS Transactions 11(4), 157, 2007).", "limits": "There is no silicon channel, gate metal or fixed charge, and the layer was put at the interface by hand. The potentials have no explicit long-range electrostatics. PET-MAD's energies favour large dipoles more than r²SCAN's do, so it probably exaggerates differences between layers. The slab's free faces can set its gap. The melt's height is fixed by an assumed volume for each oxide, which the added thickness mostly repeats.", "note": "This is one small glass. Its step scatters from glass to glass by 0.6 to 1.2 V, depending on the layer, so only the mean of many is a prediction. A state's shares are as the DFT code divides it among the atoms, and another division would give other shares.", "zero_of_the_shifts": "The blank only adds HfO₂ to HfO₂, which should shift nothing, yet its vacuum step lies 0.26 ± 0.05 V from that of the stack with no layer, for an unknown cause. So the zero of these shifts is unsure by about that much, and those from the blank were mostly more negative than the measured ones. This layer's mean shift is negative from the blank and positive from the stack with no layer, so the calculation doesn't show which way it moves a threshold.", "threshold_shift_of_all_cells_V": {"mean": -0.219, "standard_error": 0.077, "cells": 128, "mean_from_the_stack_with_no_layer": 0.046}, "r2SCAN": {"vacuum_step_hafnia_less_silica_eV": -1.8, "slab_gap_eV": 4.183, "highest_filled_state_shares": {"O": 0.95, "Si": 0.01, "Hf": 0.02, "Sc": 0.02, "P": 0.0}, "lowest_empty_state_shares": {"O": 0.4, "Si": 0.0, "Hf": 0.58, "Sc": 0.02, "P": 0.0}, "threshold_shift_V": 0.85, "largest_force_left_eV_per_angstrom": 0.476, "dopants": {"P": {"effective_coordination_number": 3.99, "oxygen_bond_angstrom": 1.536, "share_of_its_oxygens_on_Si": 0.12, "share_of_its_oxygens_on_Hf": 0.38}, "Sc": {"effective_coordination_number": 4.74, "oxygen_bond_angstrom": 2.099, "share_of_its_oxygens_on_Si": 0.36, "share_of_its_oxygens_on_Hf": 0.68}}, "Si_O_Si_bridges": 43, "oxygens_on_one_Si": 10, "O_O_bonds": 0}, "structure_from_the_learned_potentials": {"cell_angstrom": [10.5, 10.5, 29.0], "elements": "O O O O Si O O Si O O O Si O O Si O O Si O O O O O O O O O O Si O Si O Si O O Si O Si O O O O Si O Si O O Si O O Si Si Si O O Si O O O O O Si Si O Si Si O Si Si Si O O O O O O O O O O Hf Hf Hf Hf Hf O Hf O O Hf Hf O O O O O O O O Hf O O O Hf Hf O Hf O O Hf Hf O Hf O O Hf O O O O O O Hf O O Hf Hf Hf O O Hf Hf Hf O Hf O O O O O O O O O O Sc O O O O O O O O O P P Sc O O Sc Sc Sc O O Sc", "tags": "0100001010110000100011001011011001110111011010101010100011111110001101102121212122212111221212222211221212211112222121111221121121112222111112211111111111111111111111", "positions_angstrom": [[1.927, 1.31, 7.785], [6.133, 9.211, 12.163], [3.949, 4.829, 6.013], [0.362, 1.265, 5.664], [1.901, 1.433, 6.152], [4.692, 8.739, 5.529], [7.098, 6.26, 12.741], [2.369, 4.428, 6.143], [0.339, 3.284, 12.24], [0.579, 6.617, 7.587], [0.613, 8.935, 14.43], [5.987, 5.471, 11.797], [9.398, 4.539, 7.364], [5.057, 4.369, 8.214], [8.849, 8.543, 6.209], [2.846, 0.21, 5.637], [1.774, 1.116, 12.744], [0.757, 1.27, 8.901], [10.086, 7.746, 5.488], [2.122, 8.178, 6.008], [9.978, 0.869, 11.525], [0.709, 5.966, 12.111], [7.41, 8.107, 5.576], [7.438, 3.297, 8.59], [5.189, 2.93, 10.312], [5.612, 6.641, 6.823], [4.617, 8.003, 9.748], [3.156, 8.629, 12.09], [5.364, 5.053, 6.783], [2.436, 6.736, 10.358], [4.875, 2.809, 11.932], [6.166, 9.104, 7.647], [8.04, 3.655, 7.113], [3.502, 3.151, 12.694], [0.304, 5.112, 9.704], [9.837, 8.825, 9.159], [9.86, 1.13, 8.096], [0.738, 1.828, 11.727], [5.059, 1.201, 12.182], [1.222, 2.07, 10.181], [2.357, 2.89, 5.59], [8.873, 9.541, 12.897], [8.037, 5.687, 13.962], [6.804, 4.389, 6.302], [0.379, 4.684, 13.03], [1.598, 4.3, 7.599], [8.253, 7.033, 14.781], [5.981, 8.136, 6.34], [7.41, 0.782, 11.345], [1.528, 5.65, 5.389], [5.922, 0.088, 11.338], [9.491, 1.085, 6.509], [6.097, 3.894, 9.366], [8.904, 10.156, 6.058], [3.611, 9.394, 7.835], [0.962, 7.053, 6.07], [5.863, 4.006, 12.505], [10.426, 7.607, 10.068], [8.686, 9.416, 10.165], [0.555, 9.97, 9.163], [6.554, 5.168, 10.298], [8.731, 10.382, 11.449], [3.714, 7.522, 11.032], [8.875, 8.168, 7.783], [4.966, 9.235, 8.726], [0.256, 5.11, 8.102], [4.657, 6.381, 11.781], [0.876, 6.401, 10.557], [3.306, 9.262, 6.236], [9.697, 9.806, 14.358], [5.363, 10.413, 9.805], [8.444, 2.309, 6.289], [2.468, 6.602, 23.549], [2.444, 10.1, 19.982], [2.464, 1.353, 23.552], [4.394, 4.308, 18.535], [5.966, 9.042, 23.608], [0.566, 4.485, 18.33], [4.213, 1.392, 21.598], [9.449, 0.021, 19.935], [9.467, 5.231, 22.078], [4.216, 2.645, 23.182], [0.717, 7.894, 23.18], [0.519, 6.186, 19.485], [7.715, 7.895, 23.179], [1.385, 4.44, 14.275], [1.589, 8.053, 16.478], [9.975, 0.827, 14.753], [7.715, 1.395, 21.597], [0.716, 2.644, 23.18], [0.59, 9.57, 19.034], [2.467, 9.042, 23.611], [8.941, 2.651, 19.189], [0.718, 4.116, 21.792], [0.712, 1.393, 21.596], [2.467, 3.794, 23.609], [9.465, 6.599, 23.55], [7.714, 6.644, 21.595], [2.599, 6.149, 16.74], [2.516, 1.318, 17.148], [5.964, 6.601, 23.55], [9.466, 3.79, 23.603], [2.375, 9.768, 17.54], [2.469, 10.481, 22.083], [8.775, 7.758, 16.684], [5.966, 1.352, 23.552], [5.966, 5.231, 22.079], [5.72, 7.744, 15.293], [9.806, 7.863, 19.569], [7.624, 4.216, 18.934], [4.211, 9.638, 19.006], [7.716, 9.368, 21.792], [5.966, 10.481, 22.082], [9.467, 9.039, 23.603], [5.967, 3.793, 23.606], [7.667, 0.967, 19.406], [4.214, 6.642, 21.593], [6.383, 2.644, 19.599], [1.591, 2.86, 16.208], [2.393, 0.591, 15.128], [6.434, 5.525, 19.881], [4.216, 4.115, 21.792], [4.216, 7.893, 23.18], [0.476, 1.086, 17.989], [10.353, 9.082, 17.161], [7.717, 2.645, 23.18], [7.842, 7.153, 19.521], [4.345, 2.695, 19.589], [4.216, 9.366, 21.793], [4.554, 7.725, 18.888], [2.586, 2.485, 14.368], [3.565, 6.078, 18.53], [9.468, 10.48, 22.08], [0.72, 9.367, 21.793], [2.467, 5.23, 22.08], [7.716, 4.117, 21.791], [5.931, 10.368, 19.93], [9.219, 5.327, 20.026], [2.374, 5.467, 20.01], [8.185, 6.042, 17.847], [7.091, 2.165, 15.14], [9.467, 1.348, 23.552], [0.715, 6.642, 21.595], [1.648, 7.631, 18.568], [7.217, 4.647, 14.903], [0.994, 4.8, 16.361], [5.418, 10.094, 14.709], [6.821, 3.663, 17.117], [9.366, 4.936, 13.542], [4.971, 9.572, 16.977], [3.344, 8.585, 15.231], [2.414, 2.399, 19.096], [4.413, 1.202, 18.15], [4.112, 2.248, 15.717], [8.432, 9.36, 15.32], [4.829, 8.939, 15.577], [7.579, 3.444, 15.805], [5.708, 1.144, 16.268], [7.611, 0.885, 17.43], [9.093, 3.344, 16.107], [6.981, 8.586, 13.818], [0.48, 2.676, 19.409], [9.431, 1.313, 16.568], [7.62, 8.529, 18.146], [0.057, 6.668, 16.349], [2.35, 9.747, 13.568]]}, "structure_after_r2SCAN": {"cell_angstrom": [10.5, 10.5, 29.0], "elements": "O O O O Si O O Si O O O Si O O Si O O Si O O O O O O O O O O Si O Si O Si O O Si O Si O O O O Si O Si O O Si O O Si Si Si O O Si O O O O O Si Si O Si Si O Si Si Si O O O O O O O O O O Hf Hf Hf Hf Hf O Hf O O Hf Hf O O O O O O O O Hf O O O Hf Hf O Hf O O Hf Hf O Hf O O Hf O O O O O O Hf O O Hf Hf Hf O O Hf Hf Hf O Hf O O O O O O O O O O Sc O O O O O O O O O P P Sc O O Sc Sc Sc O O Sc", "tags": "0100001010110000100011001011011001110111011010101010100011111110001101102121212122212111221212222211221212211112222121111221121121112222111112211111111111111111111111", "positions_angstrom": [[1.927, 1.31, 7.785], [5.966, 9.203, 12.006], [3.949, 4.829, 6.013], [0.362, 1.265, 5.664], [1.901, 1.433, 6.152], [4.692, 8.739, 5.529], [6.912, 6.267, 12.639], [2.369, 4.428, 6.143], [0.383, 3.274, 12.403], [0.579, 6.617, 7.587], [0.371, 8.784, 14.275], [5.794, 5.446, 11.728], [9.398, 4.539, 7.364], [5.057, 4.369, 8.214], [8.849, 8.543, 6.209], [2.846, 0.21, 5.637], [1.603, 1.002, 12.581], [0.757, 1.27, 8.901], [10.086, 7.746, 5.488], [2.122, 8.178, 6.008], [9.741, 1.055, 11.463], [0.638, 6.022, 12.033], [7.41, 8.107, 5.576], [7.438, 3.297, 8.59], [5.183, 2.836, 10.208], [5.612, 6.641, 6.823], [4.618, 7.987, 9.712], [3.048, 8.65, 11.953], [5.364, 5.053, 6.783], [2.335, 6.799, 10.209], [4.663, 2.794, 11.771], [6.166, 9.104, 7.647], [8.04, 3.655, 7.113], [3.166, 3.152, 12.221], [0.226, 5.143, 9.695], [9.785, 8.885, 9.139], [9.86, 1.13, 8.096], [0.596, 1.861, 11.667], [4.844, 1.197, 12.115], [1.095, 2.177, 10.149], [2.357, 2.89, 5.59], [8.75, 9.476, 12.66], [7.878, 5.653, 13.822], [6.804, 4.389, 6.302], [0.283, 4.786, 12.985], [1.598, 4.3, 7.599], [8.083, 6.993, 14.658], [5.981, 8.136, 6.34], [7.231, 0.822, 11.33], [1.528, 5.65, 5.389], [5.759, 0.129, 11.281], [9.491, 1.085, 6.509], [6.085, 3.858, 9.34], [8.904, 10.156, 6.058], [3.611, 9.394, 7.835], [0.962, 7.053, 6.07], [5.572, 4.003, 12.431], [10.305, 7.67, 10.084], [8.585, 9.57, 10.006], [0.548, 10.002, 9.214], [6.473, 5.136, 10.285], [8.579, 10.468, 11.331], [3.617, 7.532, 10.922], [8.875, 8.168, 7.783], [4.966, 9.235, 8.726], [0.256, 5.11, 8.102], [4.484, 6.369, 11.699], [0.788, 6.464, 10.489], [3.306, 9.262, 6.236], [9.499, 9.693, 14.136], [5.26, 10.463, 9.742], [8.444, 2.309, 6.289], [1.636, 6.522, 23.062], [1.704, 10.118, 19.52], [1.632, 1.273, 23.065], [3.578, 4.127, 18.14], [5.134, 8.962, 23.12], [-0.09, 4.248, 17.959], [3.381, 1.312, 21.11], [8.618, -0.104, 19.496], [8.635, 5.151, 21.59], [3.384, 2.566, 22.694], [-0.115, 7.814, 22.692], [-0.252, 6.096, 18.835], [6.883, 7.815, 22.692], [1.287, 4.738, 14.229], [1.154, 7.915, 16.287], [9.835, 0.699, 14.547], [6.883, 1.315, 21.11], [-0.116, 2.564, 22.693], [-0.164, 9.467, 18.724], [1.635, 8.963, 23.124], [8.166, 2.554, 18.8], [-0.114, 4.036, 21.304], [-0.12, 1.314, 21.108], [1.634, 3.714, 23.122], [8.633, 6.519, 23.062], [6.881, 6.565, 21.108], [2.266, 6.208, 16.816], [1.683, 1.16, 16.864], [5.132, 6.522, 23.062], [8.634, 3.71, 23.116], [1.867, 9.612, 17.129], [1.636, 10.401, 21.595], [8.259, 7.752, 16.591], [5.134, 1.273, 23.065], [5.134, 5.151, 21.591], [5.43, 7.642, 15.07], [8.904, 7.699, 18.87], [6.9, 4.146, 18.555], [3.52, 9.539, 18.565], [6.884, 9.288, 21.304], [5.134, 10.402, 21.595], [8.635, 8.959, 23.116], [5.135, 3.713, 23.119], [6.893, 0.92, 18.923], [3.382, 6.563, 21.105], [5.63, 2.601, 19.154], [1.344, 2.799, 15.849], [2.448, 0.649, 14.948], [5.414, 5.434, 19.42], [3.384, 4.036, 21.305], [3.384, 7.813, 22.692], [-0.291, 0.946, 17.618], [9.873, 9.013, 16.805], [6.884, 2.566, 22.693], [6.693, 7.215, 19.017], [3.606, 2.488, 19.126], [3.384, 9.286, 21.306], [4.316, 7.73, 18.737], [2.413, 2.546, 14.044], [3.243, 5.968, 18.64], [8.636, 10.401, 21.593], [-0.112, 9.287, 21.306], [1.634, 5.151, 21.592], [6.884, 4.037, 21.303], [5.091, 10.434, 19.48], [8.468, 5.189, 19.54], [1.607, 5.384, 19.568], [7.206, 6.065, 17.507], [6.748, 2.003, 14.75], [8.634, 1.269, 23.065], [-0.117, 6.562, 21.108], [0.979, 7.714, 18.476], [6.991, 4.554, 14.607], [0.898, 4.707, 16.256], [4.927, 9.909, 14.392], [6.323, 3.54, 16.705], [9.223, 4.955, 13.363], [4.447, 9.409, 16.696], [2.97, 8.334, 14.973], [1.647, 2.236, 18.716], [3.663, 1.164, 17.579], [4.118, 2.646, 14.91], [8.115, 9.405, 15.054], [4.43, 8.759, 15.317], [7.187, 3.28, 15.457], [5.01, 1.156, 15.712], [6.822, 0.788, 16.981], [8.648, 3.091, 15.862], [6.715, 8.478, 13.618], [-0.292, 2.571, 19.056], [8.682, 1.019, 16.114], [6.889, 8.646, 17.692], [-0.388, 6.451, 16.585], [2.224, 9.698, 13.423]]}, "run_times": ["melt and quench of 2 cells with the learned potential PET-MAD, 64 runs (166 atoms): 2,189 to 5,757 s each on 4 vCPUs (AMD EPYC, Intel Xeon).", "r²SCAN relaxation, 128 runs (166 atoms): 149 to 872 s each on 16 vCPUs (AMD EPYC, Intel Xeon).", "HSE06 single point, 4 runs (166 atoms): 520 to 951 s each on 16 vCPUs (AMD EPYC, Intel Xeon)."]}